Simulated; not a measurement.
{"formula": "C17H17ClN2O3", "space_group": "P-1", "property": "point defect", "of": {"defect": "S on O's site", "site": ["O", "2i", 0.1271, 0.0579, 0.2573]}, "method": {"name": "r²SCAN+rVV10 supercell at one k-point, searched from several starting structures in PBEsol, corrected for its size, and set against HSE06's band edges", "program": "VASP 6.6.1, with our DFT code for the band edges and the permittivity, and pydefect 0.10.1 for the correction"}, "notes": ["Charges from +2 to −4 were calculated, in a supercell of 160 atoms whose images lie 10.7 Å apart. There, at one mean-value k-point, away from Γ, VASP relaxed 26 defect structures with PBEsol, and then, with r²SCAN+rVV10, the best at each charge that the defect held. A relaxation stops, often at its first step in the second functional, once it is predicted to gain under 4 meV more in the first or 8 meV in the second, and that gain is counted. One that runs out of steps may have up to 50 meV left. The size correction (after Kumagai and Oba) uses a static permittivity of 3.1 to 3.6 by axis. Of three sites it is on the one that is lowest at a charge of 0, by 0.05 and 0.82 eV in PBEsol. Its other charges were started only there, and on another site its levels may differ.", "An electron that might trap itself beside it wasn't sought. Only the nearest neighbours are listed, so longer bonds may be left out. HSE06 often makes so wide a gap too narrow, by a few tenths of an eV or, in the widest, by over 2 eV, so levels may lie further from one edge or both than is given, and one just inside the true gap may be missed. The edges' error also passes into the formation energies of charged states, and of those with a shallow or localised carrier.", "The remaining notes are on the crystal's structure and ground state.", "In a crystal of molecules, the gap in r²SCAN+rVV10 was typically 35 to 45% narrower than by G₀W₀ in our tests."], "caution": "Some of these results are doubtful; see the notes after them.", "values": {"host_band_gap_eV": 3.48, "stable_charges": [0], "further_charges_may_be_stable": true, "transition_levels": [], "formation_energy_with_fermi_level_at_valence_band_top_eV": {"0": 0.09}, "formation_energy_with_fermi_level_in_mid_gap_eV": 0.09, "growth_for_these_energies": {"chemical_potentials_from_elements_at_0_K_eV": {"S": -0.45, "O": -2.56}, "in_equilibrium_with": ["the phases into which the crystal would decompose, in its place", "elemental C", "solid CH₄ from the Materials Project", "solid H₂O from the Materials Project", "solid NH₃·H₂O", "solid (NH₄)₂S from OQMD"]}}, "structure": {"cell": {"a": 8.297, "b": 9.509, "c": 11.107, "alpha": 112.41, "beta": 97.36, "gamma": 106.4}, "sites": [["C", "2i", 0.0124, 0.4633, 0.2704], ["C", "2i", 0.1009, 0.9589, 0.3169], ["C", "2i", 0.0781, 0.1029, 0.6707], ["C", "2i", 0.1038, 0.5289, 0.8399], ["C", "2i", 0.1259, 0.2681, 0.6715], ["C", "2i", 0.1493, 0.6498, 0.9719], ["C", "2i", 0.1649, 0.3999, 0.8151], ["C", "2i", 0.1788, 0.8751, 0.6742], ["C", "2i", 0.1951, 0.0293, 0.665], ["C", "2i", 0.2527, 0.6448, 0.0776], ["C", "2i", 0.3127, 0.2299, 0.1803], ["C", "2i", 0.3006, 0.1063, 0.235], ["C", "2i", 0.2668, 0.3942, 0.922], ["C", "2i", 0.2786, 0.2976, 0.611], ["C", "2i", 0.311, 0.5158, 0.0527], ["C", "2i", 0.307, 0.4174, 0.5648], ["C", "2i", 0.3934, 0.2189, 0.6141], ["H", "2i", 0.0132, 0.2681, 0.6091], ["H", "2i", 0.0404, 0.3517, 0.2312], ["H", "2i", 0.0449, 0.533, 0.6456], ["H", "2i", 0.045, 0.8035, 0.661], ["H", "2i", 0.1001, 0.7486, 0.9914], ["H", "2i", 0.1368, 0.5654, 0.3114], ["H", "2i", 0.2083, 0.1826, 0.0887], ["H", "2i", 0.2378, 0.8042, 0.604], ["H", "2i", 0.3079, 0.3419, 0.2556], ["H", "2i", 0.2855, 0.7403, 0.179], ["H", "2i", 0.3148, 0.9961, 0.1647], ["H", "2i", 0.3139, 0.2943, 0.9033], ["H", "2i", 0.3976, 0.155, 0.3307], ["H", "2i", 0.4372, 0.2593, 0.155], ["H", "2i", 0.3915, 0.5101, 0.1343], ["H", "2i", 0.3867, 0.8263, 0.4136], ["H", "2i", 0.4094, 0.666, 0.4484], ["O", "2i", 0.1271, 0.0579, 0.2573], ["O", "2i", 0.2137, 0.9141, 0.3545], ["O", "2i", 0.3586, 0.0965, 0.6526], ["N", "2i", 0.3212, 0.5173, 0.5265], ["N", "2i", 0.4555, 0.755, 0.4183], ["Cl", "2i", 0.3004, 0.9232, 0.8412]], "relaxed_in": "r²SCAN+rVV10", "starting_structure": "a measured one from the Crystallography Open Database"}, "ground_state": {"method": "r²SCAN+rVV10", "program": "our DFT code", "energy_above_hull_meV_per_atom": 246, "magnetic_order": "none"}, "notes_on_the_results": {"notes": ["Aligned by the mean electrostatic potential, HSE06's valence-band top lies 0.40 eV below r²SCAN+rVV10's, and its conduction-band bottom 0.44 eV above r²SCAN+rVV10's, whose gap is 2.64 eV with the supercell's settings. Unless it is said below, a deep level stays put while those edges move, so its depth changes by that edge's shift.", "At a charge of 0, it has 2 C at 1.74 to 1.81 Å, where O had 2 C at 1.33 to 1.47 Å, and lies 0.6 Å off the site, and 2 H atoms have moved 0.6 to 0.8 Å away from the defect's site. At a charge of −1, with one unpaired electron and 74% of the atoms' spin on two C and one Cl, it has 2 C at 1.74 to 1.81 Å, where O had 2 C at 1.33 to 1.47 Å, and lies 0.6 Å off the site, and 2 H atoms have moved 0.7 to 0.9 Å away from the defect's site. At a charge of −2, it has 2 C at 1.74 to 1.80 Å, where O had 2 C at 1.33 to 1.47 Å, and lies 0.6 Å off the site, and one Cl atom has moved 1.2 Å off its site. At a charge of −3, with one unpaired electron and 64% of the atoms' spin on four C, it has 2 C at 1.74 to 1.81 Å, where O had 2 C at 1.33 to 1.47 Å, and lies 0.5 Å off the site, and 2 Cl atoms have moved 1.1 Å off their sites.", "By these energies the crystal can't form from Cl₂, H₂, N₂ and O₂ at 1000 K and 1 bar (−1.20 eV for Cl, −0.71 eV for H, −1.03 eV for N and −1.10 eV for O), so, of the growths that its competing phases allow, the one that needs the least of those gases is taken, whether or not it is the best. These energies put the crystal 246 meV per atom above its competing phases of other formulas, so it is taken as level with them, which narrows the chemical potentials' range or fixes them.", "The following capture's numbers are only for information, and aren't settled, since the energy of one of its two charges isn't. At a charge of −1 the defect can capture a hole from the valence-band top, which frees 2.84 eV. The atoms then move, by 5.4 amu^½ Å in mass-weighted distance, and give 1.67 eV to phonons, so the emission peaks at 1.17 eV. Of that relaxation, 0.05 eV is the correction for the cell's size, mostly for the ions' polarisation beyond it. The motion and its forces are only those within the cell. By the forces that set off that motion, the phonons' mean energy is 42 meV, and so the Huang–Rhys factor is 39. That makes the band 0.62 eV wide at half its height in the cold, and 0.76 eV at 300 K. The two states' parabolas cross 0.21 eV up, which is the classical barrier to capture without light. Any error in HSE06's gap passes into these energies.", "At a charge of −3 the last electron lies on the host, is repelled by the defect, and is bound by less than the conduction-band bottom moves from r²SCAN to HSE06, so that charge isn't counted. At a charge of −1, but for the move of the conduction-band bottom to HSE06's, electrons are bound hardly more deeply than in the perfect crystal, if at all, and may lie on the host. So that charge isn't counted. Whether a charge more negative than 0 is stable isn't known, since that turns on an energy that this method can't give.", "These numbers aren't settled, and are only for information. With the Fermi level at the valence-band top, the formation energy came out at 2.93 eV at a charge of −1, 5.89 eV at −2, 9.35 eV at −3 and 13.39 eV at −4. Counted from the valence-band top, the runs put the level (0/−1) at 2.84 eV, the level (−1/−2) at 2.96 eV and the level (−2/−3) at 3.45 eV.", "No growth is in equilibrium with so unstable a crystal. Its own atoms' chemical potentials are on average 0.25 eV higher than those that are used, and one element's may be many times that, which would shift the formation energies, but not the levels. The supercell's shape and volume were held, and the strain around this S reaches its images, so the formation energies may be too high or too low.", "The remaining notes are on the crystal's structure and ground state.", "The crystal's relaxation moved far from the starting structure.", "Its volume ends 8% smaller than in the measured structure from which it began. The calculation leaves out thermal and zero-point expansion."], "on_the_method": {"known_error": "This sort of defect wasn't checked systematically, but donors' levels deeper than 0.1 eV were 0.4 eV from measured ones on average, and anion vacancies' 0.6 eV; formation energies were 0.5 eV off for Schottky and Frenkel pairs, nearly all in halides, and a like calculation of neutral oxygen vacancies was 0.8 eV off."}}, "run_times": {"this_property": ["Our DFT code, r²SCAN single point, 2 runs (80 atoms): 20 s (60 k-points) and 29 s (12 k-points) on 16 vCPUs.", "Our DFT code, r²SCAN single point with band energies, 3 runs (80 atoms): from 35 s (12 k-points, bands at 81 k-points) to 62 s (12 k-points, bands at 70 k-points) on 16 vCPUs, summing to 2.5 min.", "Our DFT code, HSE06 single point with band energies (80 atoms, 12 k-points, bands at 4 k-points): 6.3 min on 32 vCPUs (Intel Xeon).", "Our DFT code, r²SCAN DFPT Γ-point phonons, permittivity and Born charges with their ground state (80 atoms, 36 k-points, further k-points of its own for the field's response): 36 min on 16 vCPUs (Intel Xeon).", "pydefect, finite-size charge corrections, 26 runs: 2 to 4 s each on 4 vCPUs (AMD EPYC), summing to 61 s.", "Its runs, timed or not, include those on the perfect crystal, and any on an element, but not those behind its hull of competing phases."]}}